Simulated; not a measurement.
{"formula": "Ag3Cu3P2S8", "space_group": "P1", "property": "point defect", "of": {"defect": "Ag on Cu's site", "site": ["Cu", "1a", 0.494, 0.8416, 0.2468]}, "method": {"name": "r²SCAN supercell at one k-point, searched from several starting structures in PBEsol, corrected for its size, and set against HSE06's band edges", "program": "VASP 6.6.1, with our DFT code for the band edges and the permittivity, and pydefect 0.10.1 for the correction", "known_error": "This sort of defect wasn't checked systematically, but donors' levels deeper than 0.1 eV were 0.4 eV from measured ones on average, and anion vacancies' 0.6 eV; formation energies were 0.5 eV off for Schottky and Frenkel pairs, nearly all in halides, and a like calculation of neutral oxygen vacancies was 0.8 eV off."}, "notes": ["Where Ag has a partly filled d or f shell, its levels are less sure, since r²SCAN misplaces such a shell.", "An electron that might trap itself beside it wasn't sought. Only the nearest neighbours are listed, so longer bonds may be left out.", "The remaining notes are on the crystal's structure and ground state.", "r²SCAN puts Cu's and Ag's filled d levels too high, so such a compound's gap is typically 0.6 to 1.1 eV too narrow, and can close."], "structure": {"cell": {"a": 6.261, "b": 6.365, "c": 7.705, "alpha": 89.59, "beta": 89.63, "gamma": 89.48}, "sites": [["Ag", "1a", 0, 0, 0], ["Ag", "1a", 0.0079, 0.474, 0.7398], ["Ag", "1a", 0.4834, 0.2983, 0.4914], ["Cu", "1a", 0.0023, 0.4863, 0.2464], ["Cu", "1a", 0.4877, 0.8577, 0.7512], ["Cu", "1a", 0.494, 0.8416, 0.2468], ["P", "1a", 0.4944, 0.3482, 0.0019], ["P", "1a", 0.9805, 0.974, 0.4919], ["S", "1a", 0.313, 0.9351, 0.4967], ["S", "1a", 0.3624, 0.5026, 0.2161], ["S", "1a", 0.4001, 0.0326, 1.0012], ["S", "1a", 0.4005, 0.5022, 0.7772], ["S", "1a", 0.821, 0.363, 0.0141], ["S", "1a", 0.8521, 0.8471, 0.7159], ["S", "1a", 0.859, 0.8161, 0.278], ["S", "1a", 0.8894, 0.2846, 0.4752]], "relaxed_in": "r²SCAN", "starting_structure": "a calculated one from the Materials Project"}, "values": {"host_band_gap_eV": 2.33, "stable_charges": [0], "transition_levels": [], "formation_energy_with_fermi_level_at_valence_band_top_eV": {"0": 0.03, "-2": 4.85}, "formation_energy_with_fermi_level_in_mid_gap_eV": 0.03, "growth_for_these_energies": {"favours_the_defect": "most", "chemical_potentials_from_elements_at_0_K_eV": {"Ag": 0.0, "Cu": -0.29}, "in_equilibrium_with": ["the phases into which the crystal would decompose, in its place", "solid Ag₃PS₄ from the Materials Project", "solid AgCu₂PS₄ from the Materials Project"]}}, "ground_state": {"method": "r²SCAN", "program": "our DFT code", "energy_above_hull_meV_per_atom": 6, "magnetic_order": "none"}, "notes_on_the_results": {"notes": ["Charges from +2 to −2 were calculated, in a supercell of 64 atoms whose images lie 11.8 Å apart. There, at one mean-value k-point, away from Γ, VASP relaxed 18 defect structures with PBEsol, and then, with r²SCAN, the best at each charge that the defect held. A relaxation stops, often at its first step in the second functional, once it is predicted to gain under 4 meV more in the first or 8 meV in the second, and that gain is counted. One that runs out of steps may have up to 50 meV left. The size correction (after Kumagai and Oba) uses a static permittivity of 9.3 to 9.9 by axis. Of three sites it is on the one that is lowest at a charge of 0, by 0.03 and 0.18 eV in PBEsol. Its other charges were started only there, and on another site its levels may differ.", "Aligned by the mean electrostatic potential, HSE06's valence-band top lies 0.65 eV below r²SCAN's, and its conduction-band bottom 0.22 eV above r²SCAN's, whose gap is 1.47 eV with the supercell's settings. Unless it is said below, a deep level stays put while those edges move, so its depth changes by that edge's shift.", "The defect is neutral at every Fermi level, with no level in the gap. No negative state was found to be stable in the gap (though the crossing (0/−2) lies only 0.07 eV inside the conduction band).", "At a charge of 0, it has 4 S at 2.47 to 2.55 Å, where Cu had 4 S at 2.30 to 2.33 Å.", "These energies put the crystal 6 meV per atom above its competing phases of other formulas, which is within the functional's error, so it is taken as level with them, which narrows the chemical potentials' range or fixes them."]}, "run_times": {"this_property": ["Our DFT code, r²SCAN single point (16 atoms, 36 k-points): 21 s on 4 vCPUs (AMD EPYC).", "Our DFT code, HSE06 single point with band energies (16 atoms, 54 k-points, bands at 4 k-points): 3.0 min on 32 vCPUs (AMD EPYC).", "Our DFT code, r²SCAN single point with band energies (16 atoms, 64 k-points, bands at 4 k-points): 13 s on 16 vCPUs (AMD EPYC).", "Our DFT code, r²SCAN DFPT Γ-point phonons, permittivity and Born charges with their ground state (16 atoms, 54 k-points, further k-points of its own for the field's response): 3.4 min on 16 vCPUs (AMD EPYC).", "pydefect, finite-size charge corrections, 14 runs: 2 s each on 4 vCPUs (Intel Xeon), summing to 28 s.", "Its runs, timed or not, include those on the perfect crystal, and any on an element, but not those behind its hull of competing phases."]}}